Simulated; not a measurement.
{"formula": "KPuV2O8", "space_group": "C2/m", "property": "relaxed structure and formation energy", "method": {"name": "r²SCAN+U (U = 1 eV on Pu and 1 eV on V)", "program": "our DFT code", "known_error": "On 18 oxides and halides of Np and Pu in our tests, each left out of the fit of its elements' energies, it missed measured formation enthalpies by 0.04 eV per atom on average, but, partly against estimated enthalpies, it put some halides 0.05 to 0.27 too low."}, "notes": ["A learned potential took the relaxation's first steps, and DFT finished it. No distortion of lower symmetry was looked for, except any that an order of spins or orbitals brings, so the crystal may be unstable against one.", "The values with spin–orbit coupling rest on a further run, with no atom moved and the spins started along c. All the others leave it out.", "The hull is built from a list of measured and predicted phases of these elements, in the same method. Most of those were relaxed by a learned potential and then loosely by DFT, which in a few left the potential's cell as it was.", "The energies of the metals with a U, and of O₂, F₂ and Cl₂, each have a shift that is fitted to measured formation enthalpies.", "The density takes Pu's mass number as 244.", "A label such as O1 counts that element's sites, in the structure's order.", "The formation energy is relative to bcc K, Pu's fitted energy, V's fitted energy and O₂'s fitted energy.", "Our list of phases has no other structure of this formula, so none was compared.", "The moments on plutonium are the spins alone, without the orbital moment, which opposes the spin and is usually as large or larger. The real moments on plutonium, and their order, may be quite different, or they may vanish.", "Plutonium has no stable isotope, so this crystal is radioactive.", "The formation energy isn't corrected for spin–orbit coupling.", "In our tests on NpO₂ and PuO₂, the gap in r²SCAN+U was 0.9 to 1.4 eV too narrow (against the measured gaps in McCleskey et al., J. Appl. Phys. 113, 013515, 2013).", "r²SCAN+U can choose the wrong magnetic order, or give one to a crystal that really has none."], "caution": "Some of these results are doubtful; see the notes after them.", "structure": {"cell": {"a": 9.085, "b": 5.864, "c": 7.861, "beta": 92.31}, "sites": [["K", "2a", 0, 0, 0], ["Pu", "2c", 0, 0, 0.5], ["V", "4i", 0.3677, 0, 0.7168], ["O", "4i", 0.2297, 0, 0.5583], ["O", "4i", 0.3013, 0, 0.9037], ["O", "8j", 0.0267, 0.251, 0.3074]], "relaxed_in": "r²SCAN+U (U = 1 eV on Pu and 1 eV on V)", "before_relaxation": {"source": "a calculated one from the Alexandria database", "space_group": "C2/m", "cell": {"a": 9.43, "b": 5.925, "c": 7.973, "beta": 90.94}, "sites": [["K", "2a", 0, 0, 0], ["Pu", "2c", 0, 0, 0.5], ["V", "4i", 0.3589, 0, 0.7189], ["O", "4i", 0.2161, 0, 0.5723], ["O", "4i", 0.3001, 0, 0.9122], ["O", "8j", 0.0383, 0.2497, 0.3125]]}}, "values": {"formation_energy_eV_per_atom": -2.548, "energy_above_hull_meV_per_atom": 51, "band_gap_eV": 1.53, "gap_is_direct": true, "least_direct_gap_eV": 1.53, "density_g_per_cm3": 4.07, "volume_Å3_per_atom": 17.44, "magnetic_order": "ferromagnetic", "kind_of_order_is_decided_in_this_method": false, "net_moment_μB_per_formula_unit": 3.0, "band_gap_with_spin_orbit_eV": 1.51, "dimensions_of_bonding": 3, "is_polar": false, "nearest_neighbours_Å": {"V–O": 1.61, "Pu–O": 2.12, "K–O": 2.83}, "neighbours": {"K": "10 O (4 at 2.83, 2 at 2.87 and 4 at 3.51 Å) [2 more O at 4.12 Å]", "Pu": "6 O (2 at 2.12 and 4 at 2.13 Å) [PuO₆ octahedron]", "V": "4 O (1 at 1.61, 1 at 1.73 and 2 at 1.76 Å) [VO₄ tetrahedron]", "O1": "1 V at 1.73 Å and 1 Pu at 2.12 Å", "O2": "1 V at 1.61 Å and 3 K (1 at 2.87 and 2 at 3.51 Å)", "O3": "1 V at 1.76 Å, 1 Pu at 2.13 Å and 1 K at 2.83 Å"}, "shortest_distances_of_other_pairs_Å": {"Pu–V": 3.62, "K–V": 3.85, "K–Pu": 3.93}, "lowest_mixture_of_other_formulas": [{"formula": "K3V5O14", "space_group": "P31m", "share_of_atoms": 0.458, "formation_energy_eV_per_atom": -2.408, "structure_is_from": "the Materials Project"}, {"formula": "PuO2", "space_group": "Fm-3m", "share_of_atoms": 0.25, "formation_energy_eV_per_atom": -3.613, "structure_is_from": "the Materials Project"}, {"formula": "KV3O8", "space_group": "P2_1/m", "share_of_atoms": 0.25, "formation_energy_eV_per_atom": -2.369, "structure_is_from": "the Materials Project"}, {"formula": "O2", "share_of_atoms": 0.042}], "energy_above_that_mixture_meV_per_atom": 51}, "repeats": [{"of": "relaxation and ground state", "report": ["VASP relaxed KPuV₂O₈ again in r²SCAN+U, from our DFT code's structure and magnetic order, with VASP's own PAW files. Our DFT code's values are in brackets.", "It has space group C2/m, with a = 9.090 Å (9.085 Å), b = 5.869 Å (5.864 Å), c = 7.856 Å (7.861 Å), β = 92.36° (92.31°), and no atom shifted by more than 0.005 Å within the cell.", "Formation energy: −2.566 eV per atom (−2.548).", "Volume: 17.45 Å³ per atom (17.44).", "Gap: 1.53 eV (1.53).", "Net moment: 3.00 μB per formula unit (3.00).", "Largest site moment: 2.72 μB (2.75).", "VASP's U acts within its atomic spheres, on other orbitals than our DFT code's, so the codes differ more than they would without a U. VASP's fitted energies for Pu, V and O were matched to our DFT code's results, so the formation energies agree partly by construction.", "The repeat ended in the magnetic order that it was started in.", "VASP can't search for the lowest filling of the d and f orbitals, so it was started from the one that our DFT code found, and kept that. Started from free atoms instead, it finds another filling, with a gap of about 1.5 eV, 12 meV per atom higher."], "run_times": {"this_calculation": ["The learned potential PET-OMat, finite-difference Hessian to precondition DFT's relaxation (12 atoms): 9 s on 4 vCPUs (AMD EPYC)."]}}], "notes_on_the_results": {"notes": ["Through its 6 O, Pu shares corners with 6 V. Through its 4 O, V shares corners with 3 Pu. That count leaves out K.", "The magnetic order is undecided, since the lowest states are too close to rank with confidence.", "Occupations of the f and d shells' natural orbitals, out of 1 for each spin, with U = 1 eV on Pu and 1 eV on V: Pu, majority 0.98 × 3, 0.31, 0.30, 0.28, 0.01 and minority 0.21, 0.20, 0.19, 0.07 × 2, 0.06, 0.00; V, majority 0.38, 0.34 × 2, 0.29, 0.28 and minority 0.38, 0.34 × 2, 0.28, 0.27. These 5f orbitals are found without spin–orbit coupling, which would mix them, so the real states are combinations of them.", "The electrons with a U may settle in several states, and this is the lowest that a search found in this cell.", "The band gap is direct, at Γ. Both edges of the gap belong to the majority spin."]}, "run_times": {"relaxation_and_ground_state": ["The learned potential PET-OMat, first guess at the structure, which DFT may not use (12 atoms): 9 s on 4 vCPUs (AMD EPYC).", "Our DFT code, r²SCAN+U single point, 12 runs: from 16 s (12 atoms, 30 k-points, spin-polarised, light settings) to 1.9 min (24 atoms, 24 k-points, spin-polarised, light settings) on 4 vCPUs (Intel Xeon), summing to 10 min.", "Our DFT code, r²SCAN+U single point, 8 runs (spin-polarised): from 30 s (24 atoms, 25 k-points, light settings) to 91 s (48 atoms, 18 k-points, light settings) on 16 vCPUs (Intel Xeon), summing to 5.9 min.", "Our DFT code, r²SCAN+U search for the lowest filling of the orbitals, 2 runs (12 atoms, 16 k-points, spin-polarised, light settings): 14 to 54 s each on 4 vCPUs (Intel Xeon).", "Our DFT code, r²SCAN+U relaxation (12 atoms, 48 k-points, spin-polarised, 11 steps): 2.0 min on 16 vCPUs (Intel Xeon).", "Our DFT code, r²SCAN+U single point with band energies, 2 runs (12 atoms, 196 k-points, spin-polarised): 24 s (bands at 6 k-points) and 50 s (bands at 88 k-points) on 16 vCPUs (Intel Xeon).", "Our DFT code, r²SCAN+U single point with band energies (12 atoms, 36 k-points, bands at 14 k-points, spin-polarised): 35 s on 4 vCPUs (Intel Xeon).", "Our DFT code, r²SCAN+U+SOC single point with band energies (12 atoms, 36 k-points, bands at 14 k-points): 40 s on 16 vCPUs (Intel Xeon).", "Together these used 3.4 vCPU-hours."]}}